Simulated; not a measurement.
{"formula": "Ge7F16", "space_group": "Cc", "property": "band gap under pressure", "method": {"name": "r²SCAN+rVV10, from cells of slightly less and more volume with the shape and atoms relaxed, at 0 K", "program": "dft", "known_error": "In our tests of r²SCAN on nine mostly stiff crystals without moments, the gap's dE/d ln V was on average 1.0 eV from the measured one and its dE/dP 7 meV per GPa, though a soft crystal's error per GPa can be many times that."}, "notes": ["Its molecules, chains or layers are only weakly bound to one another, so the modulus, and any slope per GPa, is rough.", "The remaining notes are on the crystal's structure and ground state.", "The gap of a halide in r²SCAN+rVV10 is typically 25 to 35% too narrow, by our tests."], "caution": "Some of these results are doubtful; see the notes after them.", "structure": {"cell": {"a": 17.753, "b": 7.405, "c": 10.041, "beta": 89.93}, "sites": [["Ge", "4a", 0, 0.0583, 0], ["Ge", "4a", 0.0712, 0.4144, 0.6649], ["Ge", "4a", 0.1373, 0.1462, 0.2889], ["Ge", "4a", 0.2181, 0.3239, 0.95], ["Ge", "4a", 0.282, 0.1679, 0.5973], ["Ge", "4a", 0.3529, 0.3911, 0.2349], ["Ge", "4a", 0.4257, 0.0692, 0.8897], ["F", "4a", 0.0624, 0.1428, 0.4365], ["F", "4a", 0.069, 0.3287, 0.2165], ["F", "4a", 0.0784, 0.0234, 0.7126], ["F", "4a", 0.138, 0.4568, 0.9039], ["F", "4a", 0.1598, 0.143, 0.0077], ["F", "4a", 0.2186, 0.4269, 0.1117], ["F", "4a", 0.2189, 0.2257, 0.7831], ["F", "4a", 0.2802, 0.4941, 0.3898], ["F", "4a", 0.3004, 0.1954, 0.9901], ["F", "4a", 0.338, 0.023, 0.7026], ["F", "4a", 0.3481, 0.3659, 0.6574], ["F", "4a", 0.3734, 0.136, 0.4486], ["F", "4a", 0.4312, 0.4956, 0.3457], ["F", "4a", 0.4464, 0.3779, 0.0875], ["F", "4a", 0.4896, 0.1147, 0.292], ["F", "4a", 0.4931, 0.0079, 0.0452]], "relaxed_in": "r²SCAN+rVV10", "starting_structure": "a calculated one from the Materials Project"}, "values": {"gap_slope_with_pressure_meV_per_GPa": -10.9, "gap_slope_with_log_volume_eV": 0.26, "least_direct_gap_slope_with_log_volume_eV": -0.06, "hydrostatic_bulk_modulus_GPa": 24.1}, "ground_state": {"method": "r²SCAN+rVV10", "program": "dft", "energy_above_hull_meV_per_atom": 9, "band_gap_eV": 4.95, "magnetic_order": "none"}, "notes_on_the_results": {"notes": ["With 2% less and more volume (steps of 0.02 in ln V), and the shape and atoms relaxed, the pressure changes by +0.52 and −0.44 GPa, which is a bulk modulus of 24.1 GPa. Each 1% of volume changes a by 0.37%, b by 0.39% and c by 0.24%, and the angles too.", "The r²SCAN+rVV10 gap changes by −7 meV when squeezed and by +3 meV when stretched, so dE/d ln V is 0.26 eV and dE/dP is −10.9 meV per GPa. The two sides differ, so that slope is rough.", "The least direct gap changes by −1 meV when squeezed and by −3 meV when stretched, so its dE/d ln V is −0.06 eV and its dE/dP is 2.4 meV per GPa. The two sides differ, so that slope is rough.", "A slope of under 1 eV in the volume is within the method's error, so even its sign is unsure."]}, "run_times": {"this_property": ["r²SCAN+rVV10 relaxation in a fixed cell, 7 runs (46 atoms, 60 k-points): from 44 s (2 steps) to 3.2 min (11 steps) on 16 vCPUs (AMD EPYC), summing to 15 min.", "r²SCAN+rVV10 single point with band energies, 3 runs (46 atoms, 18 k-points, bands at 29 k-points): 26 to 30 s each on 16 vCPUs (AMD EPYC), summing to 83 s.", "Together these used 4.3 vCPU-hours."]}}